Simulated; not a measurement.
{"material": "amorphous Si₀.₇Ge₀.₃O₂ on Si", "family": "amorphous insulators on silicon, germanium and other cubic channels", "design": {"channel": "Si", "host": "Si", "guest": "Ge", "share": 0.3, "nitrogen": 0}, "what": "one periodic stack of amorphous Si₀.₇Ge₀.₃O₂ and Si(001), with two interfaces", "formula": "Ge13O102Si118", "method": "A stack is periodic, with two abrupt interfaces on Si(001), and has no native oxide, interlayer, hydrogen or fixed charge. The insulator has just enough extra anions to take the electrons of the faces' cut bonds. The insulator was melted and quenched between the faces by the learned potential PET-MAD, with every mass set to 25 u, under restraints that keep the channel whole, its back bonds free of anions, the anions apart and the film unpolarised. Then r²SCAN relaxed it for up to about eight steps at one k-point, with the channel's inner planes held, and lined up the two sides by the potentials at their atoms. The insulator's edges are medians over 6 cells of the glass alone, which PET-MAD quenched and r²SCAN relaxed. They are from PBE0 with 1/ε∞ of exact exchange, in one snapshot of PET-MAD's zero-point and 300 K vibrations. The channel's edges are HSE06's at r²SCAN's lattice, with the valence edge raised as spin–orbit coupling raises r²SCAN's. The code is our DFT code, but for the channel's lattice and spin–orbit shift and the glass's ε∞, which are VASP's.", "check_against_measurements": {"summary": "This method failed its check, against internal photoemission from one group on 12 channels and photoemission from seven groups on silicon. Between channels, a change in the insulator's conduction edge over the channel's valence edge was 0.68 eV off (root mean square), where 0.5 was allowed and predicting no change gives 0.70. A change of insulator was 0.69 eV off for electrons, against 0.64, and 0.87 for holes, against 0.92. Without silica, both were about twice as far off as predicting no change. Against internal photoemission, the conduction edges of insulators other than silica lay 0.5 eV too low on silicon, on average, and 0.5 eV too high on germanium. Barriers for holes were 0.7 eV too high on average, and Al₂O₃'s and HfO₂'s on silicon 0.9 to 2.3 eV too high. Nine of the alloy channels weren't compared, SiGe among them. The channel's gap, which the barrier for electrons subtracts, is unchecked, as are the density, the permittivity and the bonds.", "properties": {}}, "caveats": ["The potential feels no long-range field, and it sets where the ions near the interface end up, and so the interface's dipole. Melting eight pairs again in r²SCAN moved their mean barriers by up to 0.7 eV, and the standard errors leave that out.", "A stack has a gap if r²SCAN gives it over 0.3 eV at its one k-point. The others are averaged in, and the mean is unsound if they are the majority.", "By our own rule, a cell is partly crystallised if its cations' strongest Bragg peak is over half a perfect crystal's. Glassy ones have 0.15 to 0.4 of it, and some lie between.", "The hybrid's gaps of these glasses can miss those of real films by about 2 eV either way. Silica's is 9.9 eV against a measured 8.9 (Afanas'ev and Stesmans, 2000)."], "against_photoemission": "This very pair wasn't compared. In the check's SiO₂ on Si, the insulator's conduction edge over the channel's valence edge is 0.11 eV below the median of 3 series of measurements (whose values span 0.2 eV), and the barrier for holes is 1.13 eV above the median of 5 series of measurements (whose values span 0.5 eV). This design may miss by another amount.", "this_stack": {"electron_barrier_ev": 3.301, "hole_barrier_ev": 3.737, "r2scan_gap_at_one_k_point_ev": 0.059}, "mean_of_all_stacks": {"electron_barrier_ev": 2.339, "hole_barrier_ev": 4.699, "percent_with_a_gap": 60.0}, "partly_crystallised": false, "strongest_bragg_peak_of_the_cations": 0.235, "mean_atom_of_the_channel_faces": {"bonds_to_insulator_anions": 2.125, "bonds_to_insulator_cations": 0.0, "bonds_along_the_face": 0.0, "share_with_under_four_bonds": 0.0}, "largest_force_left_ev_angstrom": 0.05, "quench_ps": 13.8, "structure_from_learned_potential": {"lattice_angstrom": [[10.88, 0.0, 0.0], [0.0, 10.88, 0.0], [0.0, 0.0, 33.503]], "sites_fractional": [["Si", 0.0112, 0.9836, 0.4171], ["Si", 0.2068, 0.2101, 0.4064], ["Si", 0.9942, 0.4889, 0.3977], ["Si", 0.2761, 0.7844, 0.4125], ["Si", 0.4854, 0.9889, 0.4053], ["Si", 0.8128, 0.2662, 0.4076], ["Si", 0.51, 0.4844, 0.4216], ["Si", 0.7881, 0.7873, 0.4039], ["Si", 0.1299, 0.3665, 0.3626], ["Si", 0.3678, 0.123, 0.366], ["Si", 0.1302, 0.8766, 0.3678], ["Si", 0.3821, 0.6205, 0.3752], ["Si", 0.6346, 0.3684, 0.3735], ["Si", 0.8887, 0.1182, 0.3631], ["Si", 0.6262, 0.8756, 0.366], ["Si", 0.8782, 0.6335, 0.3628], ["Si", 0.0009, 0.2484, 0.3225], ["Si", 0.2484, 0.9995, 0.3245], ["Si", 0.0072, 0.7546, 0.3245], ["Si", 0.2575, 0.5037, 0.3277], ["Si", 0.5023, 0.2521, 0.3285], ["Si", 0.7493, 0.0029, 0.325], ["Si", 0.4994, 0.7443, 0.3278], ["Si", 0.7465, 0.4992, 0.3271], ["Si", 0.125, 0.125, 0.2841], ["Si", 0.375, 0.375, 0.2841], ["Si", 0.125, 0.625, 0.2841], ["Si", 0.375, 0.875, 0.2841], ["Si", 0.625, 0.125, 0.2841], ["Si", 0.875, 0.375, 0.2841], ["Si", 0.625, 0.625, 0.2841], ["Si", 0.875, 0.875, 0.2841], ["Si", 0.0, 0.0, 0.2435], ["Si", 0.25, 0.25, 0.2435], ["Si", 0.0, 0.5, 0.2435], ["Si", 0.25, 0.75, 0.2435], ["Si", 0.5, 0.0, 0.2435], ["Si", 0.75, 0.25, 0.2435], ["Si", 0.5, 0.5, 0.2435], ["Si", 0.75, 0.75, 0.2435], ["Si", 0.125, 0.375, 0.203], ["Si", 0.375, 0.125, 0.203], ["Si", 0.125, 0.875, 0.203], ["Si", 0.375, 0.625, 0.203], ["Si", 0.625, 0.375, 0.203], ["Si", 0.875, 0.125, 0.203], ["Si", 0.625, 0.875, 0.203], ["Si", 0.875, 0.625, 0.203], ["Si", 0.0, 0.25, 0.1624], ["Si", 0.25, 0.0, 0.1624], ["Si", 0.0, 0.75, 0.1624], ["Si", 0.25, 0.5, 0.1624], ["Si", 0.5, 0.25, 0.1624], ["Si", 0.75, 0.0, 0.1624], ["Si", 0.5, 0.75, 0.1624], ["Si", 0.75, 0.5, 0.1624], ["Si", 0.125, 0.125, 0.1218], ["Si", 0.375, 0.375, 0.1218], ["Si", 0.125, 0.625, 0.1218], ["Si", 0.375, 0.875, 0.1218], ["Si", 0.625, 0.125, 0.1218], ["Si", 0.875, 0.375, 0.1218], ["Si", 0.625, 0.625, 0.1218], ["Si", 0.875, 0.875, 0.1218], ["Si", 0.9978, 0.0006, 0.081], ["Si", 0.253, 0.2505, 0.0808], ["Si", 0.9955, 0.5027, 0.084], ["Si", 0.256, 0.7513, 0.0804], ["Si", 0.495, 0.0031, 0.0805], ["Si", 0.7549, 0.2444, 0.0796], ["Si", 0.504, 0.4936, 0.0794], ["Si", 0.7413, 0.7601, 0.0844], ["Si", 0.1112, 0.3694, 0.045], ["Si", 0.3818, 0.1345, 0.037], ["Si", 0.1286, 0.8808, 0.042], ["Si", 0.3836, 0.625, 0.0391], ["Si", 0.6363, 0.3705, 0.0376], ["Si", 0.8722, 0.113, 0.0365], ["Si", 0.6106, 0.8666, 0.0433], ["Si", 0.8782, 0.6449, 0.0489], ["Si", 0.0164, 0.2334, 0.9985], ["Si", 0.2256, 0.0292, 0.0024], ["Si", 0.0181, 0.7376, 0.0041], ["Si", 0.2139, 0.519, 0.0101], ["Si", 0.5443, 0.2201, 0.9937], ["Si", 0.7246, 0.9865, 0.9999], ["Si", 0.5117, 0.6597, 0.9809], ["Si", 0.7571, 0.5285, 0.0087], ["Si", 0.5398, 0.6247, 0.8497], ["O", 0.599, 0.6945, 0.8127], ["O", 0.2498, 0.4503, 0.9685], ["O", 0.5865, 0.2561, 0.6105], ["O", 0.3037, 0.347, 0.5188], ["Si", 0.1234, 0.6258, 0.4705], ["O", 0.4686, 0.5505, 0.9501], ["O", 0.8106, 0.4332, 0.9118], ["Ge", 0.865, 0.7554, 0.7701], ["O", 0.8788, 0.5985, 0.8597], ["Ge", 0.6296, 0.605, 0.7705], ["O", 0.5627, 0.0174, 0.8074], ["Si", 0.9308, 0.4297, 0.9403], ["O", 0.0622, 0.4205, 0.8376], ["O", 0.0809, 0.4443, 0.5422], ["O", 0.7777, 0.6782, 0.9261], ["O", 0.6129, 0.7408, 0.6027], ["O", 0.34, 0.7947, 0.71], ["O", 0.0686, 0.9127, 0.542], ["O", 0.829, 0.1999, 0.4503], ["Si", 0.9653, 0.9611, 0.5098], ["Si", 0.3731, 0.4141, 0.8527], ["Ge", 0.1053, 0.6591, 0.6396], ["Si", 0.7082, 0.3241, 0.7836], ["O", 0.752, 0.6709, 0.7454], ["O", 0.4764, 0.9284, 0.6176], ["O", 0.4931, 0.7916, 0.9582], ["O", 0.3839, 0.8877, 0.4241], ["O", 0.4372, 0.3874, 0.4498], ["O", 0.856, 0.5449, 0.5698], ["O", 0.9795, 0.2968, 0.9558], ["O", 0.358, 0.9242, 0.8902], ["O", 0.7107, 0.5697, 0.6451], ["O", 0.1159, 0.0477, 0.8933], ["O", 0.9706, 0.5695, 0.6441], ["Si", 0.8502, 0.9993, 0.6376], ["O", 0.2691, 0.9667, 0.9611], ["O", 0.3609, 0.3543, 0.6145], ["Si", 0.4795, 0.7505, 0.7181], ["O", 0.387, 0.1323, 0.6471], ["O", 0.1251, 0.1343, 0.9897], ["O", 0.55, 0.7299, 0.6764], ["O", 0.181, 0.7694, 0.7668], ["O", 0.1079, 0.3084, 0.7687], ["O", 0.988, 0.0925, 0.7502], ["O", 0.302, 0.5343, 0.5663], ["Ge", 0.3161, 0.5414, 0.9316], ["O", 0.6519, 0.6243, 0.9922], ["O", 0.236, 0.5563, 0.4921], ["O", 0.9164, 0.1008, 0.5172], ["O", 0.8733, 0.8656, 0.8911], ["Si", 0.5738, 0.9929, 0.7594], ["O", 0.0066, 0.6313, 0.4999], ["O", 0.6678, 0.2367, 0.8207], ["O", 0.7075, 0.053, 0.7446], ["O", 0.0809, 0.5474, 0.4315], ["O", 0.4745, 0.7197, 0.8784], ["Si", 0.4821, 0.2139, 0.9035], ["O", 0.4987, 0.0913, 0.7304], ["O", 0.8807, 0.9017, 0.4112], ["O", 0.6731, 0.4657, 0.7922], ["O", 0.7202, 0.9238, 0.6432], ["Si", 0.6974, 0.6335, 0.478], ["O", 0.3974, 0.1278, 0.5771], ["O", 0.2493, 0.2469, 0.4509], ["O", 0.6832, 0.1766, 0.5053], ["O", 0.8042, 0.8221, 0.8132], ["O", 0.2296, 0.9578, 0.6085], ["Si", 0.4383, 0.2286, 0.6121], ["Ge", 0.9254, 0.4953, 0.5243], ["Ge", 0.9812, 0.2168, 0.7817], ["O", 0.6718, 0.9407, 0.5681], ["O", 0.6304, 0.2907, 0.7441], ["Ge", 0.2597, 0.0319, 0.9122], ["O", 0.7913, 0.5323, 0.4926], ["O", 0.1158, 0.6262, 0.9983], ["O", 0.6405, 0.5511, 0.8758], ["Si", 0.7203, 0.2371, 0.6323], ["O", 0.6415, 0.7188, 0.5138], ["O", 0.5653, 0.0819, 0.4342], ["Si", 0.1621, 0.4008, 0.8013], ["Si", 0.1935, 0.8031, 0.7189], ["O", 0.0278, 0.9598, 0.4653], ["O", 0.755, 0.7307, 0.4464], ["O", 0.2875, 0.3445, 0.8211], ["O", 0.891, 0.393, 0.4143], ["O", 0.8099, 0.3551, 0.6304], ["O", 0.0948, 0.1145, 0.4137], ["O", 0.0016, 0.1718, 0.8308], ["O", 0.5256, 0.2623, 0.9478], ["O", 0.8429, 0.8751, 0.5102], ["Si", 0.8662, 0.9162, 0.8451], ["Ge", 0.0936, 0.8724, 0.5933], ["O", 0.5726, 0.1169, 0.8816], ["O", 0.1322, 0.938, 0.7122], ["Si", 0.6178, 0.8872, 0.6094], ["Ge", 0.8399, 0.5103, 0.6201], ["Si", 0.7752, 0.5677, 0.8927], ["O", 0.545, 0.8542, 0.7463], ["O", 0.1929, 0.7472, 0.4514], ["Si", 0.8304, 0.2098, 0.4994], ["O", 0.2285, 0.5528, 0.6391], ["O", 0.0047, 0.931, 0.8302], ["Ge", 0.1192, 0.0508, 0.8361], ["Ge", 0.6871, 0.8705, 0.522], ["O", 0.1198, 0.7105, 0.6895], ["O", 0.881, 0.3351, 0.5173], ["O", 0.4421, 0.5272, 0.8321], ["O", 0.6349, 0.1014, 0.9888], ["Si", 0.6447, 0.1002, 0.8386], ["O", 0.1924, 0.5337, 0.782], ["O", 0.9175, 0.0252, 0.6797], ["O", 0.5857, 0.5699, 0.4522], ["O", 0.8078, 0.1268, 0.6161], ["O", 0.271, 0.6966, 0.9299], ["Si", 0.3403, 0.5018, 0.6117], ["O", 0.876, 0.4898, 0.9813], ["O", 0.283, 0.4697, 0.8875], ["O", 0.7683, 0.9085, 0.9611], ["O", 0.4958, 0.6192, 0.7419], ["O", 0.6787, 0.1922, 0.6766], ["O", 0.9506, 0.9254, 0.6113], ["O", 0.7733, 0.0332, 0.8479], ["Si", 0.8452, 0.8099, 0.9338], ["Si", 0.2232, 0.4682, 0.5311], ["O", 0.9776, 0.6469, 0.7812], ["Si", 0.1211, 0.6605, 0.7928], ["O", 0.4743, 0.3307, 0.8744], ["Ge", 0.3951, 0.7925, 0.9155], ["Si", 0.3623, 0.2918, 0.4788], ["Si", 0.5852, 0.645, 0.6381], ["O", 0.4482, 0.1784, 0.4921], ["O", 0.1234, 0.6682, 0.8428], ["Si", 0.363, 0.0247, 0.6123], ["Si", 0.9887, 0.9804, 0.7195], ["Ge", 0.0322, 0.5523, 0.8648], ["O", 0.8527, 0.3093, 0.7748], ["O", 0.5785, 0.9586, 0.4961], ["O", 0.0365, 0.5105, 0.917], ["O", 0.3437, 0.1675, 0.912], ["O", 0.4691, 0.5608, 0.6261], ["O", 0.9176, 0.8607, 0.7361], ["Si", 0.5727, 0.1018, 0.4834], ["O", 0.9673, 0.7825, 0.9609], ["Si", 0.6298, 0.1624, 0.7201]]}, "structure_after_r2scan": {"lattice_angstrom": [[10.88, 0.0, 0.0], [0.0, 10.88, 0.0], [0.0, 0.0, 33.503]], "sites_fractional": [["Si", 0.0241, 0.9665, 0.4183], ["Si", 0.1927, 0.2027, 0.4033], ["Si", 0.9895, 0.4925, 0.3972], ["Si", 0.2817, 0.7779, 0.4109], ["Si", 0.4826, 0.9878, 0.403], ["Si", 0.8029, 0.2734, 0.4074], ["Si", 0.506, 0.4818, 0.4187], ["Si", 0.7891, 0.7996, 0.4007], ["Si", 0.1264, 0.3697, 0.3631], ["Si", 0.3617, 0.122, 0.3657], ["Si", 0.1376, 0.867, 0.3668], ["Si", 0.3832, 0.6161, 0.3743], ["Si", 0.6305, 0.3687, 0.3715], ["Si", 0.8628, 0.1429, 0.3569], ["Si", 0.6227, 0.8773, 0.3642], ["Si", 0.876, 0.6375, 0.3629], ["Si", 0.0047, 0.2527, 0.3214], ["Si", 0.2472, 0.9976, 0.3239], ["Si", 0.0065, 0.7533, 0.324], ["Si", 0.2565, 0.5023, 0.3271], ["Si", 0.4988, 0.2499, 0.3277], ["Si", 0.7457, 0.9986, 0.3233], ["Si", 0.4983, 0.7426, 0.3269], ["Si", 0.7468, 0.5007, 0.3266], ["Si", 0.125, 0.125, 0.2841], ["Si", 0.375, 0.375, 0.2841], ["Si", 0.125, 0.625, 0.2841], ["Si", 0.375, 0.875, 0.2841], ["Si", 0.625, 0.125, 0.2841], ["Si", 0.875, 0.375, 0.2841], ["Si", 0.625, 0.625, 0.2841], ["Si", 0.875, 0.875, 0.2841], ["Si", 0.0, 0.0, 0.2435], ["Si", 0.25, 0.25, 0.2435], ["Si", 0.0, 0.5, 0.2435], ["Si", 0.25, 0.75, 0.2435], ["Si", 0.5, 0.0, 0.2435], ["Si", 0.75, 0.25, 0.2435], ["Si", 0.5, 0.5, 0.2435], ["Si", 0.75, 0.75, 0.2435], ["Si", 0.125, 0.375, 0.203], ["Si", 0.375, 0.125, 0.203], ["Si", 0.125, 0.875, 0.203], ["Si", 0.375, 0.625, 0.203], ["Si", 0.625, 0.375, 0.203], ["Si", 0.875, 0.125, 0.203], ["Si", 0.625, 0.875, 0.203], ["Si", 0.875, 0.625, 0.203], ["Si", 0.0, 0.25, 0.1624], ["Si", 0.25, 0.0, 0.1624], ["Si", 0.0, 0.75, 0.1624], ["Si", 0.25, 0.5, 0.1624], ["Si", 0.5, 0.25, 0.1624], ["Si", 0.75, 0.0, 0.1624], ["Si", 0.5, 0.75, 0.1624], ["Si", 0.75, 0.5, 0.1624], ["Si", 0.125, 0.125, 0.1218], ["Si", 0.375, 0.375, 0.1218], ["Si", 0.125, 0.625, 0.1218], ["Si", 0.375, 0.875, 0.1218], ["Si", 0.625, 0.125, 0.1218], ["Si", 0.875, 0.375, 0.1218], ["Si", 0.625, 0.625, 0.1218], ["Si", 0.875, 0.875, 0.1218], ["Si", 0.997, 0.0005, 0.0804], ["Si", 0.2512, 0.2518, 0.0802], ["Si", 0.9934, 0.5038, 0.0838], ["Si", 0.254, 0.7528, 0.0797], ["Si", 0.4893, 0.007, 0.0803], ["Si", 0.7521, 0.2456, 0.0785], ["Si", 0.5031, 0.4927, 0.079], ["Si", 0.7439, 0.7564, 0.0844], ["Si", 0.107, 0.3701, 0.0447], ["Si", 0.3778, 0.1357, 0.035], ["Si", 0.1255, 0.8808, 0.0403], ["Si", 0.3791, 0.6217, 0.0394], ["Si", 0.6321, 0.3695, 0.0351], ["Si", 0.8702, 0.1136, 0.0359], ["Si", 0.6203, 0.8787, 0.046], ["Si", 0.8766, 0.6429, 0.0469], ["Si", 0.0125, 0.235, 0.998], ["Si", 0.2208, 0.0313, 0.0009], ["Si", 0.0152, 0.7373, 0.0021], ["Si", 0.209, 0.5197, 0.0101], ["Si", 0.5389, 0.2182, 0.9908], ["Si", 0.7239, 0.9898, 0.9978], ["Si", 0.4999, 0.6531, 0.9804], ["Si", 0.7504, 0.5306, 0.0068], ["Si", 0.5348, 0.6338, 0.8503], ["O", 0.5733, 0.6971, 0.8093], ["O", 0.2443, 0.4459, 0.9693], ["O", 0.5666, 0.2492, 0.6043], ["O", 0.2977, 0.342, 0.5144], ["Si", 0.1225, 0.6291, 0.4697], ["O", 0.4625, 0.5451, 0.9482], ["O", 0.806, 0.4308, 0.9088], ["Ge", 0.8502, 0.7512, 0.7694], ["O", 0.8767, 0.5944, 0.8566], ["Ge", 0.6085, 0.6065, 0.7681], ["O", 0.553, 0.014, 0.8025], ["Si", 0.9242, 0.4295, 0.9382], ["O", 0.0627, 0.4179, 0.8348], ["O", 0.071, 0.4316, 0.5335], ["O", 0.7725, 0.6764, 0.9227], ["O", 0.5935, 0.737, 0.5979], ["O", 0.3196, 0.795, 0.7046], ["O", 0.0564, 0.909, 0.5423], ["O", 0.8211, 0.199, 0.4481], ["Si", 0.9595, 0.9602, 0.5092], ["Si", 0.3657, 0.4129, 0.8527], ["Ge", 0.0875, 0.6558, 0.6375], ["Si", 0.699, 0.3277, 0.7811], ["O", 0.7352, 0.6702, 0.7443], ["O", 0.4594, 0.9252, 0.6116], ["O", 0.4709, 0.7873, 0.9603], ["O", 0.3852, 0.8846, 0.4222], ["O", 0.4268, 0.3833, 0.445], ["O", 0.848, 0.5475, 0.5646], ["O", 0.9713, 0.2979, 0.9554], ["O", 0.3402, 0.9118, 0.8877], ["O", 0.6964, 0.5696, 0.6399], ["O", 0.1063, 0.0444, 0.8911], ["O", 0.9559, 0.5611, 0.6394], ["Si", 0.8296, 0.9949, 0.6357], ["O", 0.2625, 0.9696, 0.959], ["O", 0.3413, 0.3493, 0.613], ["Si", 0.4598, 0.7519, 0.7133], ["O", 0.3741, 0.1262, 0.6441], ["O", 0.1212, 0.137, 0.9876], ["O", 0.5294, 0.7258, 0.6716], ["O", 0.1671, 0.7692, 0.7634], ["O", 0.103, 0.3051, 0.7666], ["O", 0.9653, 0.1019, 0.7466], ["O", 0.2831, 0.5261, 0.5638], ["Ge", 0.3094, 0.5275, 0.9302], ["O", 0.6443, 0.6269, 0.9904], ["O", 0.235, 0.5531, 0.4889], ["O", 0.9193, 0.1038, 0.5136], ["O", 0.864, 0.8706, 0.8901], ["Si", 0.5586, 0.9963, 0.7543], ["O", 0.0102, 0.6391, 0.5005], ["O", 0.656, 0.2322, 0.8155], ["O", 0.693, 0.0504, 0.7381], ["O", 0.0738, 0.5514, 0.4313], ["O", 0.5074, 0.7401, 0.8819], ["Si", 0.4759, 0.2094, 0.8994], ["O", 0.4855, 0.1033, 0.7281], ["O", 0.8828, 0.9206, 0.4061], ["O", 0.646, 0.4647, 0.7894], ["O", 0.6994, 0.919, 0.6405], ["Si", 0.6979, 0.637, 0.473], ["O", 0.3711, 0.1254, 0.574], ["O", 0.2391, 0.2337, 0.4481], ["O", 0.6795, 0.1628, 0.5037], ["O", 0.7926, 0.8087, 0.8143], ["O", 0.2121, 0.9524, 0.6082], ["Si", 0.4186, 0.2239, 0.6088], ["Ge", 0.9196, 0.4958, 0.5198], ["Ge", 0.9713, 0.222, 0.7802], ["O", 0.6637, 0.9359, 0.5655], ["O", 0.6375, 0.294, 0.7388], ["Ge", 0.2514, 0.0271, 0.9097], ["O", 0.8013, 0.54, 0.4836], ["O", 0.116, 0.6288, 0.9951], ["O", 0.6405, 0.5493, 0.8698], ["Si", 0.7002, 0.2339, 0.6267], ["O", 0.6417, 0.7137, 0.5105], ["O", 0.5677, 0.076, 0.4319], ["Si", 0.1601, 0.4014, 0.7977], ["Si", 0.1741, 0.8048, 0.7158], ["O", 0.032, 0.9491, 0.4659], ["O", 0.7467, 0.745, 0.4429], ["O", 0.2904, 0.3538, 0.8162], ["O", 0.8877, 0.3943, 0.4132], ["O", 0.7884, 0.3525, 0.6217], ["O", 0.0699, 0.11, 0.4078], ["O", 0.9934, 0.1708, 0.8286], ["O", 0.5154, 0.256, 0.9444], ["O", 0.8328, 0.8825, 0.5062], ["Si", 0.8546, 0.9114, 0.8433], ["Ge", 0.076, 0.8682, 0.5936], ["O", 0.5651, 0.1113, 0.8774], ["O", 0.1099, 0.9392, 0.7103], ["Si", 0.6009, 0.8829, 0.6056], ["Ge", 0.8236, 0.508, 0.6145], ["Si", 0.7717, 0.5654, 0.8894], ["O", 0.5248, 0.86, 0.7396], ["O", 0.1952, 0.7472, 0.4495], ["Si", 0.8232, 0.2072, 0.4975], ["O", 0.2156, 0.5555, 0.6366], ["O", 0.9916, 0.9263, 0.8266], ["Ge", 0.104, 0.0462, 0.8349], ["Ge", 0.6785, 0.8675, 0.5193], ["O", 0.0978, 0.7124, 0.6867], ["O", 0.8587, 0.3378, 0.5147], ["O", 0.4185, 0.5462, 0.8414], ["O", 0.6312, 0.1004, 0.9852], ["Si", 0.6346, 0.0962, 0.834], ["O", 0.1815, 0.5335, 0.7767], ["O", 0.895, 0.0207, 0.678], ["O", 0.5869, 0.5673, 0.4483], ["O", 0.7894, 0.1215, 0.613], ["O", 0.2689, 0.6805, 0.9201], ["Si", 0.3236, 0.4969, 0.6092], ["O", 0.8665, 0.4949, 0.9779], ["O", 0.2716, 0.4374, 0.8898], ["O", 0.7595, 0.9038, 0.96], ["O", 0.4776, 0.6228, 0.7381], ["O", 0.6568, 0.1953, 0.6712], ["O", 0.9307, 0.9196, 0.6099], ["O", 0.7642, 0.0299, 0.8424], ["Si", 0.8381, 0.8078, 0.9321], ["Si", 0.215, 0.4611, 0.5265], ["O", 0.9662, 0.6439, 0.777], ["Si", 0.1094, 0.6583, 0.7892], ["O", 0.473, 0.3266, 0.8699], ["Ge", 0.3916, 0.7855, 0.9136], ["Si", 0.3542, 0.2854, 0.4744], ["Si", 0.5681, 0.6413, 0.6336], ["O", 0.4442, 0.1754, 0.4876], ["O", 0.1161, 0.665, 0.8389], ["Si", 0.345, 0.0208, 0.6094], ["Si", 0.9666, 0.9826, 0.7186], ["Ge", 0.0291, 0.5482, 0.8625], ["O", 0.847, 0.3229, 0.7772], ["O", 0.5649, 0.9512, 0.4939], ["O", 0.0317, 0.5076, 0.9147], ["O", 0.337, 0.161, 0.9055], ["O", 0.4554, 0.5534, 0.6213], ["O", 0.8974, 0.8652, 0.7374], ["Si", 0.5669, 0.0945, 0.4811], ["O", 0.9609, 0.7808, 0.9591], ["Si", 0.6191, 0.1661, 0.716]]}, "definitions": "The barrier for holes is the channel's valence edge less the insulator's, and that for electrons is the insulator's conduction edge less the channel's. By our own rule, the glass's valence edge passes over one filled level for every 20 anions, which in oxides usually puts it 0.2 to 0.7 eV under the highest, and with nitrogen can put it further. Its conduction edge passes over up to as many empty levels that are spread over fewer than ten atoms.", "run_times": ["r²SCAN and HSE06 on the channel's crystal in our DFT code (8 atoms): 26 s on 16 vCPUs (Intel Xeon).", "melt, quench and vibrations of the glass with PET-MAD, 6 runs (120 atoms): 1,180 to 2,224 s each on 4 vCPUs (AMD EPYC, Intel Xeon).", "r²SCAN relaxation of the glass in our DFT code, 6 runs (120 atoms): 95 to 246 s each on 16 vCPUs (AMD EPYC, Intel Xeon).", "levels of the glass in our DFT code, once with HSE06 and twice with dielectric-dependent PBE0, 6 runs (120 atoms): 286 to 622 s each on 16 vCPUs (AMD EPYC).", "melt and quench of the insulator on the channel with PET-MAD, 10 runs (233 atoms): 927 to 1,444 s each on 16 vCPUs (AMD EPYC).", "r²SCAN relaxation of the stack in our DFT code, 10 runs (233 atoms): 106 to 284 s each on 16 vCPUs (AMD EPYC, Intel Xeon)."]}